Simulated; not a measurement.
{"formula": "LuAlO3", "space_group": "P6_3/mmc", "property": "spin–orbit splittings at the band edges", "method": {"name": "r²SCAN with spin–orbit coupling", "program": "dft", "known_error": "In our tests on 11 semiconductors with no atom heavier than tellurium, r²SCAN's split-off energies were typically 5% under the measured ones (in Carrier and Wei, arXiv:cond-mat/0403409), while its gaps are usually too narrow, and its spin splittings have had only one test against measurement (Sakano et al., arXiv:1205.3005)."}, "notes": ["The bands, and so the gap, were made self-consistent with spin–orbit coupling, with no atom moved.", "The crystal has an inversion, which with time reversal keeps every level twofold, so no band's spins are split.", "r²SCAN puts lutetium's filled 4f level too high, so it may form the valence top here or mix into it, where a real crystal's doesn't.", "The remaining notes are on the crystal's structure and ground state.", "The gap in r²SCAN is typically 20 to 30% too narrow, by our tests."], "caution": "The crystal's structure or ground state is in some doubt; see the notes after the results.", "values": {"r²SCAN_gap_without_the_coupling_eV": 4.2, "r²SCAN_gap_with_the_coupling_eV": 4.13, "valence_top_at": "K", "conduction_bottom_at": "Γ", "valence_spin_splitting_meV": 0, "valence_spin_splitting_coefficient_α_eV_Å": 0, "conduction_spin_splitting_meV": 0, "conduction_spin_splitting_coefficient_α_eV_Å": 0}, "structure": {"cell": {"a": 3.369, "c": 11.483}, "sites": [["Lu", "2a", 0, 0, 0], ["Al", "2c", "1/3", "2/3", 0.25], ["O", "2b", 0, 0, 0.25], ["O", "4f", "1/3", "2/3", 0.0913]], "relaxed_in": "r²SCAN", "starting_structure": "a calculated one from the Alexandria database"}, "ground_state": {"method": "r²SCAN", "program": "dft", "energy_above_hull_meV_per_atom": 83, "magnetic_order": "none"}, "notes_on_the_results": {"notes": ["Without the coupling, neither edge is a threefold level that lies clear of the other bands, so no split-off energy is given.", "The remaining notes are on the crystal's structure and ground state.", "Another structure of this formula, one from the Materials Project in space group Pnma, lies 75 meV per atom below the crystal."]}, "run_times": {"this_property": ["r²SCAN+SOC single point with band energies (10 atoms, 98 k-points, with a search for the band edges over many further k-points): 7 s on 16 vCPUs (AMD EPYC)."]}}